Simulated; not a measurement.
{"formula": "Mn2CrGeS6", "space_group": "R3", "property": "magnetic ground state among collinear orders", "method": {"name": "r²SCAN", "program": "dft", "known_error": "On metals of V to Ni other than oxides and halides in our tests, it told rightly whether a magnet has a net moment or is an antiferromagnet in 82 of 96, made strong magnets' net moments 14% too large on average, and gave moments to 13 of 22 that have no magnetic order. Its competing phases and elements may have used any of our builds. Put on one zero, their energies agreed within 0.13 meV per atom in nine of ten, but about one magnetic run in fifty ended in another state."}, "notes": ["The moments are spins alone, and a site's is that within a sphere whose radius is about 0.4 of its atom's shortest bond.", "A label such as Mn1 counts that element's sites, in the structure's order.", "The polarisation is averaged over about 0.1 eV.", "Moments that are too large can reverse the polarisation's sign, as they do in iron.", "In our tests r²SCAN made most magnetic metals' net moments too large, a few by over half. A weak moment can be several times too large, and even a large one may not be real.", "Without a U, r²SCAN can turn an insulating sulfide or selenide with moments into a metal, as r²SCAN did GaV₄S₈ in our tests, though most such metals had no gap in HSE06 either."], "caution": "Some of these results are doubtful; see the notes after them.", "structure": {"cell": {"a": 6.144, "c": 16.541}, "sites": [["Mn", "3a", 0, 0, 0], ["Mn", "3a", 0, 0, 0.4958], ["Cr", "3a", 0, 0, 0.6891], ["Ge", "3a", 0, 0, 0.1954], ["S", "9b", -0.0015, 0.6861, 0.0916], ["S", "9b", 0.0147, 0.3083, 0.5933]], "relaxed_in": "r²SCAN", "starting_structure": "a calculated one from the Alexandria database"}, "values": {"magnetic_order": "ferromagnetic", "kind_of_order_is_decided_in_this_method": true, "net_moment_μB_per_formula_unit": 10.38, "magnetisation_T": 0.67, "site_moments_μB": {"Mn1": 3.76, "Mn2": 3.76, "Cr": 2.7, "Ge": -0.06, "S1": -0.1, "S2": -0.09}, "spin_polarisation_at_fermi_level_percent": 41, "list_of_orders": [{"order": "parallel spins", "energy_meV_per_magnetic_atom": 0}, {"order": "spins opposed in none of the Cr–Mn2 pairs at 3.20 Å, 1/3 of the Cr–Mn1 pairs at 3.57 Å, 1/3 of the Cr–Mn2 pairs at 4.24 Å, 2/3 of the Mn1–Mn2 pairs at 4.45 Å and 1/3 at 4.54 Å", "energy_meV_per_magnetic_atom": 64}, {"order": "spins opposed in all of the Cr–Mn2 pairs at 3.20 Å, 1/3 of the Cr–Mn1 pairs at 3.57 Å, 2/3 of the Cr–Mn2 pairs at 4.24 Å, 1/3 of the Mn1–Mn2 pairs at 4.45 Å and 2/3 at 4.54 Å", "energy_meV_per_magnetic_atom": 66}, {"order": "Cr opposed to Mn (spins opposed in all of the Cr–Mn2 pairs at 3.20 Å, all of the Cr–Mn1 pairs at 3.57 Å, all of the Cr–Mn2 pairs at 4.24 Å, none of the Mn1–Mn2 pairs at 4.45 Å and none at 4.54 Å)", "energy_meV_per_magnetic_atom": 68}]}, "ground_state": {"method": "r²SCAN", "program": "dft", "energy_above_hull_meV_per_atom": 130}, "notes_on_the_results": {"notes": ["By their coarse meshes of k-points, the list's energies can be several meV off.", "This is the lowest state found from 16 collinear starts. The list's distances and energies, per Mn or Cr atom, are from rougher runs with fewer k-points, on the structure relaxed from parallel spins. With the two compared states relaxed and with the full k-points, the best other state (spins opposed in all of the Cr–Mn2 pairs at 3.20 Å, 1/3 of Cr–Mn1 at 3.57 Å, 2/3 of Cr–Mn2 at 4.24 Å, 1/3 of Mn1–Mn2 at 4.45 Å and 2/3 at 4.54 Å) lies 44 meV per Mn or Cr atom higher. The list leaves out further states, from +67 up.", "The best other state, which lay at +66 meV per Mn or Cr atom in the rougher runs, has relaxed into a structure that differs from the ground state's by a strain of up to 0.9% and shifts of up to 0.10 Å. A start with parallel spins that is relaxed from there reaches no clearly lower form."]}}